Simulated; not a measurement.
{"formula": "ScCoAl2", "space_group": "Pnma", "property": "relaxed structure and formation energy", "method": {"name": "r²SCAN", "program": "dft", "known_error": "On alloys and other crystals with few anions or none in our tests, it missed measured formation enthalpies by 0.05 eV per atom and volumes by 1.5% on average. Its competing phases and elements may have used any of our builds. Put on one zero, their energies agreed within 0.13 meV per atom in nine of ten, but about one magnetic run in fifty ended in another state."}, "notes": ["A learned potential took the relaxation's first steps, and DFT finished it. No distortion of lower symmetry was looked for, except any that an order of spins or orbitals brings, so the crystal may be unstable against one.", "The hull is built from a list of measured and predicted phases of these elements, in the same method. Most of those were relaxed by a learned potential and then loosely by DFT, which in a few left the potential's cell as it was.", "In our tests the cohesive energies of 22 transition metals missed by 0.4 eV per atom on average, and a compound carries its elements' errors in proportion.", "The states at the Fermi level are averaged over about 0.1 eV.", "A label such as Sc1 counts that element's sites, in the structure's order.", "The formation energy is relative to hcp Sc (ferromagnetic in r²SCAN, unlike the real metal; the moments lower that metal by about 40 meV per Sc atom), ferromagnetic fcc Co (lower in r²SCAN than its usual form) and fcc Al.", "r²SCAN puts the magnetic metals Cr, Fe and Co too low in energy beside many of their compounds, so one that has been made can seem unstable, most of all where that element is among its competing phases. In our tests, the formation energies of CoSb, Co₂P, Zr₂Co, HfCo₂, FeGe, FeSi and Cr₃Si lay about 0.1 to 0.2 eV per atom above measured ones, but those of Pt's alloys with Cr or Fe (CrPt₃, FePt, FePt₃ and Fe₃Pt) lay about as far below."], "values": {"formation_energy_eV_per_atom": -0.522, "energy_above_hull_meV_per_atom": 15, "cohesive_energy_eV_per_atom": 4.51, "band_gap_eV": 0.0, "states_at_fermi_level_per_eV_per_atom": 0.32, "unenhanced_sommerfeld_coefficient_mJ_per_K2_per_mol_of_atoms": 0.75, "density_g_per_cm3": 4.2, "volume_Å3_per_atom": 15.62, "magnetic_order": "none", "dimensions_of_bonding": 3, "is_polar": false, "nearest_neighbours_Å": {"Co–Al": 2.38, "Sc–Co": 2.57}, "neighbours": {"Sc1": "3 Co (1 at 2.71, 1 at 2.74 and 1 at 3.05 Å), 10 Al at 2.89 to 3.14 Å and 3 Sc (1 at 3.64 and 2 at 3.65 Å)", "Sc2": "3 Co (1 at 2.57, 1 at 2.76 and 1 at 2.87 Å), 10 Al at 2.93 to 3.21 Å and 3 Sc (1 at 3.64 and 2 at 3.65 Å)", "Co1": "6 Al (2 at 2.38, 2 at 2.40 and 2 at 2.50 Å) and 3 Sc (1 at 2.74, 1 at 2.76 and 1 at 3.05 Å)", "Co2": "6 Al (2 at 2.40, 2 at 2.47 and 2 at 2.48 Å) and 3 Sc (1 at 2.57, 1 at 2.71 and 1 at 2.87 Å)", "Al1": "3 Co (1 at 2.47, 1 at 2.48 and 1 at 2.50 Å), 4 Al at 2.65 to 3.00 Å and 5 Sc at 2.89 to 3.09 Å", "Al2": "3 Co (1 at 2.38 and 2 at 2.40 Å), 4 Al (1 at 2.69, 1 at 2.78 and 2 at 2.86 Å) and 5 Sc at 2.96 to 3.21 Å [distorted anticuboctahedron]"}, "shortest_distances_of_other_pairs_Å": {"Co–Co": 3.48}, "lowest_mixture_of_other_formulas": [{"formula": "Sc2CoAl3", "space_group": "P6_3/mmc", "share_of_atoms": 0.75, "formation_energy_eV_per_atom": -0.536, "structure_is_by_analogy": true}, {"formula": "CoAl", "space_group": "Pm-3m", "share_of_atoms": 0.25, "formation_energy_eV_per_atom": -0.537, "structure_is_from": "the Materials Project"}], "energy_above_that_mixture_meV_per_atom": 15}, "structure": {"cell": {"a": 14.024, "b": 6.885, "c": 5.176}, "sites": [["Sc", "4c", 0.0993, 0.25, 0.2414], ["Sc", "4c", 0.3651, 0.25, 0.9574], ["Co", "4c", 0.1911, 0.25, 0.7079], ["Co", "4c", 0.4253, 0.25, 0.4875], ["Al", "8d", 0.0413, 0.0572, 0.7567], ["Al", "8d", 0.2134, 0.5482, 0.9392]], "relaxed_in": "r²SCAN", "before_relaxation": {"source": "a calculated one from the Alexandria database", "space_group": "Pnma", "cell": {"a": 14.115, "b": 6.955, "c": 5.173}, "sites": [["Sc", "4c", 0.1003, 0.25, 0.2396], ["Sc", "4c", 0.3639, 0.25, 0.9566], ["Co", "4c", 0.1894, 0.25, 0.7125], ["Co", "4c", 0.4272, 0.25, 0.4844], ["Al", "8d", 0.0407, 0.0563, 0.7534], ["Al", "8d", 0.2134, 0.549, 0.9424]]}}, "notes_on_the_results": {"notes": ["Another structure of this formula, one built by analogy with a form of ScNiAl₂, in space group Cmcm, lies 14 meV per atom above the crystal.", "The relaxed crystal is itself among the listed phases, one from Alexandria.", "No lower state came from starting with parallel or opposed spins. The first, coarse run had moments, which died in the relaxation."]}, "run_times": {"relaxation_and_ground_state": ["The learned potential PET-OMat, first guess at the structure, which DFT may not use (32 atoms): 12 s on 4 vCPUs (Intel Xeon).", "r²SCAN single point (32 atoms, 24 k-points, spin-polarised): 1.8 min on 4 vCPUs (Intel Xeon).", "r²SCAN single point, 18 runs: from 15 s (32 atoms, 72 k-points, light settings) to 1.7 min (64 atoms, 32 k-points, spin-polarised, light settings) on 16 vCPUs, summing to 16 min.", "r²SCAN relaxation, 2 runs (32 atoms, 80 k-points, spin-polarised, 7 steps): 63 s to 2.5 min each on 16 vCPUs.", "r²SCAN single point with band energies (32 atoms, 100 k-points, bands at 114 k-points): 71 s on 16 vCPUs (Intel Xeon).", "Together these used 5.8 vCPU-hours."]}}